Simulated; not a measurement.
{"formula": "Rb2InNp3O12", "space_group": "C2/m", "property": "relaxed structure and formation energy", "method": {"name": "r²SCAN+U (U = 1 eV on Np)", "program": "dft", "known_error": "On 18 oxides and halides of Np and Pu in our tests, each left out of the fit of its elements' energies, it missed measured formation enthalpies by 0.04 eV per atom on average, but, partly against estimated enthalpies, it put some halides 0.05 to 0.27 too low."}, "notes": ["A learned potential took the relaxation's first steps, and DFT finished it. No distortion of lower symmetry was looked for, except any that an order of spins or orbitals brings, so the crystal may be unstable against one.", "The values with spin–orbit coupling rest on a further run, with no atom moved and the spins started along c. All the others leave it out.", "The hull is built from a list of measured and predicted phases of these elements, in the same method. Most of those were relaxed by a learned potential and then loosely by DFT, which in a few left the potential's cell as it was.", "The energies of the metals with a U, and of O₂, F₂ and Cl₂, each have a shift that is fitted to measured formation enthalpies.", "A label such as Np1 counts that element's sites, in the structure's order.", "The formation energy is relative to bcc Rb, tetragonal In, Np's fitted energy and O₂'s fitted energy.", "Our list of phases has no other structure of this formula, so none was compared.", "The moments on neptunium are the spins alone, without the orbital moment, which opposes the spin and is usually as large or larger. The real moments on neptunium, and their order, may be quite different, or they may vanish.", "Neptunium has no stable isotope, so this crystal is radioactive.", "The formation energy isn't corrected for spin–orbit coupling.", "In our tests on NpO₂ and PuO₂, the gap in r²SCAN+U was 0.9 to 1.4 eV too narrow (against the measured gaps in McCleskey et al., J. Appl. Phys. 113, 013515, 2013).", "With spin–orbit coupling a gap in r²SCAN+U is usually too narrow, so it needn't be nearer the real one than the gap without.", "r²SCAN+U can choose the wrong magnetic order, or give one to a crystal that really has none.", "With a U, an order of the f orbitals can distort a crystal far more than it really does."], "caution": "Some of these results are doubtful; see the notes after them.", "values": {"formation_energy_eV_per_atom": -2.563, "energy_above_hull_meV_per_atom": 51, "band_gap_eV": 1.56, "gap_is_direct": true, "least_direct_gap_eV": 1.56, "density_g_per_cm3": 6.04, "volume_Å3_per_atom": 18.16, "magnetic_order": "antiferromagnetic", "kind_of_order_is_decided_in_this_method": true, "net_moment_μB_per_formula_unit": 0.0, "band_gap_with_spin_orbit_eV": 1.14, "dimensions_of_bonding": 3, "is_polar": false, "nearest_neighbours_Å": {"Np–O": 1.92, "In–O": 2.14, "Rb–O": 3.19}, "neighbours": {"Rb": "16 O at 3.19 to 4.02 Å [2 more O at 4.21 Å]", "In": "6 O (4 at 2.14 and 2 at 2.16 Å) [InO₆ octahedron, angles 86 to 94°]", "Np1": "6 O (2 at 1.92 and 4 at 2.05 Å) [NpO₆ octahedron]", "Np2": "6 O (2 at 1.92, 2 at 2.10 and 2 at 2.16 Å) [NpO₆ octahedron, uneven bonds]", "O1 and O4": "1 Np at 1.92 Å, 1 In at 2.14 to 2.16 Å and 1 Rb at 3.28 to 3.55 Å", "O2": "2 Np at 2.10 Å (139° apart) and 2 Rb at 3.19 and 3.76 Å", "O3": "2 Np at 2.05 and 2.16 Å (141° apart) and 3 Rb (1 at 3.48, 1 at 3.77 and 1 at 3.88 Å)"}, "shortest_distances_of_other_pairs_Å": {"In–Np": 3.77, "Np–Np": 3.93}, "lowest_mixture_of_other_formulas": [{"formula": "Rb2Np2O7", "space_group": "Imma", "share_of_atoms": 0.611, "formation_energy_eV_per_atom": -2.801, "structure_is_by_analogy": true}, {"formula": "NpO3", "space_group": "I4/mcm", "share_of_atoms": 0.222, "formation_energy_eV_per_atom": -2.846, "structure_is_by_analogy": true}, {"formula": "In2O3", "space_group": "Ia-3", "share_of_atoms": 0.139, "formation_energy_eV_per_atom": -1.94, "structure_is_from": "the Materials Project"}, {"formula": "O2", "share_of_atoms": 0.028}], "energy_above_that_mixture_meV_per_atom": 51}, "structure": {"cell": {"a": 12.881, "b": 7.865, "c": 7.612, "beta": 122.05}, "sites": [["Rb", "4i", 0.3905, 0, 0.6534], ["In", "2a", 0, 0, 0], ["Np", "2c", 0, 0, 0.5], ["Np", "4e", 0.25, 0.25, 0], ["O", "4i", 0.0666, 0, 0.3268], ["O", "4i", 0.3177, 0, 0.0705], ["O", "8j", 0.1204, 0.1877, 0.6793], ["O", "8j", 0.129, 0.1988, 0.0669]], "relaxed_in": "r²SCAN+U (U = 1 eV on Np)", "before_relaxation": {"source": "a calculated one from the Alexandria database", "space_group": "R-3m", "cell": {"a": 7.941, "c": 18.444}, "sites": [["Rb", "6c", 0, 0, 0.3757], ["In", "3a", 0, 0, 0], ["Np", "9d", 0.5, 0, 0.5], ["O", "18h", 0.1279, 0.8721, 0.1861], ["O", "18h", 0.1328, 0.8672, 0.9357]]}}, "notes_on_the_results": {"notes": ["The crystal's relaxation began in space group R-3m with 18 atoms in the primitive cell, and didn't keep that symmetry.", "Through its 6 O, In shares corners with 6 Np. Through its 6 O, each Np shares corners with 2 In and 4 Np (Np–O–Np 139 to 141°). That count leaves out Rb.", "Occupations of the f shells' natural orbitals, out of 1 for each spin, with U = 1 eV on Np: Np2, majority 1.00, 0.48, 0.32, 0.27, 0.16, 0.15, 0.11 and minority 0.39, 0.23, 0.20, 0.14, 0.13, 0.10, 0.00; Np1, 0.47, 0.35, 0.34, 0.22, 0.21, 0.20, 0.00 in both spins. These 5f orbitals are found without spin–orbit coupling, which would mix them, so the real states are combinations of them.", "The electrons with a U may settle in several states, and this is the lowest that a search found in this cell. The orbitals with a U have less symmetry than the starting structure, and the atoms were free to follow.", "The band gap is direct, at Γ."]}, "run_times": {"relaxation_and_ground_state": ["The learned potential PET-OMat, first guess at the structure, which DFT may not use (18 atoms): 12 s on 4 vCPUs (AMD EPYC).", "r²SCAN+U single point, 15 runs (18 atoms): from 22 s to 2.1 min (both of those: 3×3×3 k-mesh, spin-polarised) on 4 vCPUs (Intel Xeon), summing to 16 min.", "r²SCAN+U single point, 11 runs (spin-polarised): from 36 s (36 atoms, 15 k-points, light settings) to 2.3 min (18 atoms, 5×5×5 k-mesh) on 16 vCPUs (Intel Xeon), summing to 12 min.", "r²SCAN+U search for the lowest filling of the orbitals, 3 runs (18 atoms, 2×2×2 k-mesh, spin-polarised, light settings): 45 s to 9.7 min each on 4 vCPUs (Intel Xeon), summing to 15 min.", "r²SCAN+U relaxation, 2 runs (18 atoms, 3×3×3 k-mesh, spin-polarised, 8 steps): 88 s to 2.0 min each on 16 vCPUs.", "r²SCAN+U single point with band energies, 3 runs (18 atoms, spin-polarised): from 37 s (24 k-points, bands at 17 k-points) to 85 s (5×5×5 k-mesh, bands at 124 k-points) on 16 vCPUs, summing to 3.4 min.", "r²SCAN+U+SOC single point with band energies, 2 runs (18 atoms, 24 k-points): 7.2 min (bands at 17 k-points) and 12 min (with a search for the band edges over many further k-points) on 16 vCPUs (Intel Xeon).", "Together these used 12 vCPU-hours."]}}